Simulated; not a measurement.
{"formula": "Yb2O2(CN2)", "space_group": "P-3m1", "property": "surface energy and band edges", "of": {"face": "(0 0 0 1)", "termination": "O, with Yb at 0.60 Å beneath it as cut"}, "method": {"name": "r²SCAN on a slab, with HSE06 for the band edges that are marked so", "program": "dft", "known_error": "Magnets with a gap are untested, and on ten faces of other crystals ionisation energies were on average 0.8 eV too low in r²SCAN and 0.4 eV off in HSE06, and up to 1.7 and 1.1 too low."}, "notes": ["The slab was started in the crystal's magnetic order, and no other was tried at the face.", "Its f electrons can settle in other orbitals than the crystal's, which isn't checked directly. In our tests that moved a metal's surface energy by about 0.1 J/m², and made an oxide's far too high.", "The moments are sizes, for each element's outermost atoms, however deep those lie. Each is within a sphere whose radius is about 0.4 of its atom's shortest bond, so a change in that bond at the face changes the value by that alone.", "The cut breaks 17.4 Yb–O (2.26 Å) bonds per nm², for the two new faces together.", "The slab's atoms weren't shaken in DFT, so any distortion that orders the orbitals at the face may have been missed. In our tests with a U on six faces whose ions have a choice of orbitals, shaking lowered two surface energies, by 12 and 23%.", "The slab is bare and stoichiometric. A learned potential (PET-OMat) chose its cut and starting positions, from which r²SCAN relaxed it, with its middle held. A reconstruction may have been missed.", "The values leave out spin–orbit coupling.", "The remaining notes are on the crystal's structure and ground state.", "r²SCAN binds trivalent Yb too weakly, by about 0.6 eV for each Yb atom beyond its usual error, and divalent YbCl₂ by 0.4, in our tests against measurement. It also puts Yb's filled 4f levels too high, which narrows the gap of a compound of divalent Yb or closes it.", "Beside the open 4f shell of trivalent Ce, Eu or Yb, the gap in r²SCAN usually opens at the 4f levels, and was 4 to 8 times too narrow in our tests on five oxides.", "r²SCAN can choose the wrong magnetic order, or give one to a crystal that really has none."], "caution": "The crystal's structure or ground state is in some doubt; see the notes after the results.", "values": {"surface_energy_J_per_m2": 1.04, "ionisation_energy_eV": 6.24, "electron_affinity_eV": 5.84, "ionisation_energy_hse06_eV": 7.09, "electron_affinity_hse06_eV": 3.08, "gap_at_face_eV": 0.4, "tensile_surface_stress_averaged_over_directions_N_per_m": 4.8, "outer_atoms_move_out_from_slab_middle_A": {"O": 0.04}, "moment_within_spheres_of_topmost_atoms_μB": {"Yb": 0.91}, "their_moment_within_spheres_in_the_crystal_μB": {"Yb": 0.93}}, "structure": {"cell": {"a": 3.638, "c": 8.073}, "sites": [["Yb", "2d", "1/3", "2/3", 0.3226], ["C", "1a", 0, 0, 0], ["O", "2d", "1/3", "2/3", 0.6025], ["N", "2c", 0, 0, 0.1519]], "relaxed_in": "r²SCAN", "starting_structure": "a calculated one from the Materials Project", "slab": {"atoms": 21, "thickness_A": 24.2, "surface_cell": {"a": 3.64, "b": 3.64, "gamma": 120.0}}}, "ground_state": {"method": "r²SCAN", "program": "dft", "energy_above_hull_meV_per_atom": 0, "magnetic_order": "ferromagnetic", "kind_of_order_is_decided_in_this_method": false}, "notes_on_the_results": {"notes": ["The remaining notes are on the crystal's structure and ground state.", "The magnetic order is undecided, since the lowest states are too close to rank with confidence.", "The gap depends on the order: in r²SCAN and on the same k-points, another state, with opposed spins and no net moment, has a gap that is 0.11 eV wider."]}, "run_times": {"this_property": ["The learned potential PET-OMat, screening and relaxations of candidate slabs, 3 runs (at most 96 atoms): from 34 s (1 face) to 5.0 min (12 faces) on 16 vCPUs (AMD EPYC), summing to 8.4 min.", "r²SCAN relaxation in a fixed cell, 6 runs (spin-polarised, cell with vacuum): from 11 s (14 atoms, 49 k-points, 4 steps) to 2.4 min (84 atoms, 16 k-points, 6 steps) on 16 vCPUs (AMD EPYC), summing to 6.8 min.", "r²SCAN single point, 7 runs (spin-polarised): from 16 s (14 atoms, 176 k-points) to 1.7 min (84 atoms, 16 k-points, cell with vacuum) on 16 vCPUs (AMD EPYC), summing to 6.5 min.", "r²SCAN single point, 5 runs (spin-polarised): from 10 s (7 atoms, 320 k-points) to 77 s (28 atoms, 10 k-points, cell with vacuum) on 4 vCPUs (AMD EPYC), summing to 2.7 min.", "r²SCAN single point with band energies, 3 runs (spin-polarised, cell with vacuum): from 17 s (21 atoms, 64 k-points, bands at 16 k-points) to 2.5 min (84 atoms, 16 k-points, bands at 13 k-points) on 16 vCPUs (AMD EPYC), summing to 5.0 min.", "r²SCAN single point with band energies, 2 runs (7 atoms, bands at 1 k-point, spin-polarised): 5 s (72 k-points) and 7 s (243 k-points) on 4 vCPUs (AMD EPYC).", "HSE06 single point with band energies (7 atoms, 72 k-points, bands at 1 k-point, spin-polarised): 44 s on 16 vCPUs (AMD EPYC).", "HSE06 single point, with its SCF unconverged, 3 runs (spin-polarised, cell with vacuum): from 5.0 min (28 atoms, 10 k-points) to 32 min (56 atoms, 9 k-points) on 16 vCPUs (AMD EPYC), summing to 62 min.", "HSE06 single point, 2 runs (spin-polarised, cell with vacuum): 16 min (14 atoms, 25 k-points) and 38 min (28 atoms, 10 k-points) on 16 vCPUs (AMD EPYC).", "Together these used 39 vCPU-hours.", "These runs were for 3 cuts of its faces together."]}}